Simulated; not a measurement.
{"formula": "Rb3BaPu2O9", "space_group": "Cm", "property": "orbital make-up of the electronic states", "method": {"name": "r²SCAN+U (U = 1 eV on Pu), with Löwdin's projections of the states", "program": "dft", "known_error": "We haven't tested it with a U on an f shell, and without a U another choice of orbitals often changes a share by 10 to 60% of itself, and typically moves a centre by 0.1 eV, or by 0.3 for an early metal's d and 0.7 for a metal's p."}, "notes": ["The DFT code projects the states on free atoms' orbitals, made orthogonal by Löwdin's method, and our own script averages over energy, so counts and shares are approximate.", "A shell's centre is the mean energy of the middle 80% of its filled states, over all its element's atoms, and its marks are the means around their 10% and 90% points. Its count includes its share of the bonds, so a formally empty shell has one too.", "What a shell has below the lowest energy that is counted, as in the 2s bands of N, O and F, is left out, so its count can be short.", "Energies are from the valence-band top, and states are counted down to −12 eV, or −17 for Rb 4p and Ba 5p. A shell may have gaps between its marks, so its centre is a mean and needn't be a level. Weight in a distant band can pull a mark far out, and the centre too.", "The U lowers the filled states of the shell that it acts on and raises the empty ones, so these figures depend on its size.", "In reality the 5f states of Pu are much changed by spin–orbit coupling and by correlation, which are left out, so their figures are only a rough guide.", "The shares of the highest filled and the lowest empty state are means over any states that are degenerate with them. Those within 0.3 eV can differ, since a flatter band nearby can outweigh that state.", "The rest of the states lies in shells that aren't named, such as most elements' outer s, or in no orbital, as between the atoms. Most metals' empty p shells aren't projected on, so their neighbours' counts and shares take in part of that weight.", "The empty d shell of Ba is projected on for the shares, and not for the counts.", "The d shells of Ba and Pu are wide enough to take in part of the neighbours' states, so their weight in the filled states can be too high.", "These states are calculated without spin–orbit coupling, which would split Ba 5p and Rb 4p.", "The remaining notes are on the crystal's structure and ground state.", "With spin–orbit coupling a gap in r²SCAN+U is usually too narrow, so it needn't be nearer the real one than the gap without.", "r²SCAN+U can choose the wrong magnetic order, or give one to a crystal that really has none.", "With a U, an order of the f orbitals can distort a crystal far more than it really does."], "caution": "The crystal's structure or ground state is in some doubt; see the notes after the results.", "structure": {"cell": {"a": 10.928, "b": 6.236, "c": 7.819, "beta": 90}, "sites": [["Rb", "2a", 0, 0, 0], ["Rb", "2a", 0.3315, 0, 0.3371], ["Rb", "2a", 0.6647, 0, 0.6695], ["Ba", "2a", 0.9993, 0, 0.5031], ["Pu", "2a", 0.3294, 0, 0.8495], ["Pu", "2a", 0.6665, 0, 0.1515], ["O", "2a", 0.1781, 0, 0.7079], ["O", "2a", 0.5218, 0, 0.0007], ["O", "2a", 0.8057, 0, 0.2994], ["O", "4b", 0.0899, 0.2792, 0.2942], ["O", "4b", 0.2532, 0.2484, 0.007], ["O", "4b", 0.4032, 0.2183, 0.7032]], "relaxed_in": "r²SCAN+U (U = 1 eV on Pu)", "starting_structure": "a calculated one from the Alexandria database"}, "values": {"filled_shells": {"Rb 4p": {"electrons_per_atom": 5.9, "centre_eV": -9.84, "lower_mark_eV": -10.1, "upper_mark_eV": -9.5}, "Ba 5p": {"electrons_per_atom": 5.9, "centre_eV": -10.85, "lower_mark_eV": -11.5, "upper_mark_eV": -9.3}, "Pu 6d": {"electrons_per_atom": 1.7, "centre_eV": -3.6, "lower_mark_eV": -5.7, "upper_mark_eV": -2.5}, "Pu 5f": {"electrons_per_atom": 4.7, "centre_eV": -2.38, "lower_mark_eV": -3.5, "upper_mark_eV": -1.0}, "O 2p": {"electrons_per_atom": 4.7, "centre_eV": -2.47, "lower_mark_eV": -4.0, "upper_mark_eV": -1.0}}, "shares_within_0.3_eV_of_the_valence_band_top_percent": {"O 2p": 48, "Pu 5f": 47, "Pu 6d": 1, "Ba 5d": 1, "the rest": 3}, "shares_within_0.3_eV_of_the_conduction_band_bottom_percent": {"Pu 5f": 77, "O 2p": 18, "Pu 6d": 1, "Ba 5d": 1, "the rest": 3}, "shares_of_the_highest_filled_state_percent": {"O 2p": 52, "Pu 5f": 44, "Pu 6d": 1, "the rest": 3}, "shares_of_the_lowest_empty_state_percent": {"Pu 5f": 83, "O 2p": 11, "Pu 6d": 3, "Ba 5d": 1, "the rest": 2}, "other_spins_edge_below_the_valence_band_top_eV": 0.69, "other_spins_edge_above_the_conduction_band_bottom_eV": 0.09, "top_and_bottom_have_opposite_spins": false}, "ground_state": {"method": "r²SCAN+U", "program": "dft", "energy_above_hull_meV_per_atom": 71, "magnetic_order": "ferrimagnetic"}, "notes_on_the_results": {"notes": ["The highest energy at which Rb 4p holds most of the states is −9.45 eV, and the next band begins 4.85 eV above that. The highest energy at which Ba 5p holds most of the states is −10.65 eV, and the next band begins 0.45 eV above that.", "The remaining notes are on the crystal's structure and ground state.", "The crystal's relaxation began in space group P-3m1 with 15 atoms in the primitive cell, and didn't keep that symmetry.", "The ground state's moments on plutonium are the spins alone, without the orbital moments that spin–orbit coupling brings. The real moments on plutonium, and their order, may be quite different, or they may vanish.", "The electrons with a U may settle in several states, and this is the lowest that a search found in this cell."]}, "run_times": {"this_property": ["r²SCAN+U single point with density of states, 2 runs (15 atoms, 100 k-points, 700-point k-mesh for the density of states, spin-polarised): 74 s to 2.6 min each on 16 vCPUs.", "Of these, the runs added for the analysis of the shells (methods run: r²SCAN+U) used 42 vCPU-minutes.", "Of these, the runs added for the analysis of the band edges (methods run: r²SCAN+U) used 20 vCPU-minutes.", "A calculation may also rest on runs that weren't added for it."]}}